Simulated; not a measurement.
{"what": "Modifying a surface, as before an etch: added S, on bare Si(111), with adatoms and rest atoms (2×2)", "coverage": "3 S atoms in the cell, which is 2.0 per nm², or 1/4 for each (1×1) cell of the unreconstructed face", "series": "The coverage changes, through 1, 3, 6, 12, 18 and 24 in the cell.", "method": "Plane-wave PAW DFT in our DFT code, with a smooth cutoff centred on 570 eV, a Γ-centred 3×3 mesh, a dipole correction, and Gaussian smearing of 0.02 eV, extrapolated to zero. Slabs and gases were relaxed in r²SCAN+rVV10. RPBE, rev-vdW-DF2 and HSE06 are single points on the r²SCAN+rVV10 structures and lattice, and of those only rev-vdW-DF2 has dispersion. The cell keeps the untreated lattice, so a modified layer can be strained. Energies have no zero-point, thermal or spin–orbit terms, and none is a barrier. Each slab's energy had a search for lower electronic states, spin-polarised ones included (a lighter one in HSE06). Each gas is the lowest of a few shapes, in each functional's own lowest spin, which needn't be the measured ground state.", "starting_surface": "H₁₂Si₇₅, over 153.5 Å². The slab was cut from the bulk crystal, with 3 bilayers, adatoms on T4 sites and an H-capped back. The lowest bilayer and its H are held. The (2×2) pattern is a model of the real face's larger 7×7 reconstruction.", "search": "Basin hopping with short anneals, on the learned potentials PET-MAD-XS and PET-MAD-S (1.6), which have no spin, tried 4,966 structures, with the added atoms on the surface, in its bonds and beneath it. The surface's own atoms could move, but none was added or lost. A structure didn't count if a molecule had come off, if two like added atoms had bonded, if one lay among the held atoms, or if it stood over 6 Å above the starting top. DFT calculated 16 of them and relaxed 10, with PET-MAD-S choosing the optimiser's steps. The lowest in this cell needn't be the real surface's form, nor one that it can reach.", "known_errors": "This kind's check against measurements passed for structures, and missed for energies and levels. In r²SCAN+rVV10, 25 bond lengths of adatoms on metals, Si and Ge were off by a mean 1.3% (0.03 Å), and the commonest site was right in all 30 layers, though for I on Ni(100) the lowest structure was a rebuilt one, and not the measured overlayer. It overbound H, O, Cl and I on metals by a mean 12% of the bond to the free atom (0.41 eV in 14 cases, against a mark of 8%), and by 28% in the four with a halogen. On those 14, rev-vdW-DF2 erred by 12% and RPBE by 5%. They take the lowest calculated coverage, which can be below the measured one. In r²SCAN+rVV10, eight changes of a work function, ionisation energy or electron affinity were off by a mean 38% (0.51 eV, against a mark of 25%), and 11 of 12 measured signs were right. The largest error was 87% (2.6 eV), for O on diamond, where the search found a rebuilt layer that the real surface needn't have. No binding energy was checked on a semiconductor. Against nine measured enthalpies of reactions among main-group gases, the bare electronic energies were off by a mean 2% (0.16 eV) in r²SCAN+rVV10, 8% in RPBE, 5% in rev-vdW-DF2 and 2% in HSE06. Against four of tungsten's fluorides, which also lack spin–orbit coupling, r²SCAN+rVV10 overbound by a mean 7% (0.9 eV). Removal energies haven't been checked against measurements, and aren't etch rates. They can jump by several eV between coverages, with how well the hole heals. Of about 1,600 whose remaining atoms another calculation also reached, a fifth were over 10% lower with the rest in its lowest known form. RPBE's removal energies can be far below the others'. In one test each on Si, TiN and HfO₂, relaxing the slabs in RPBE at its own volume raised them by 1, 5 and 19% (up to 0.65 eV), which closed under a fifth of that difference. A second search, twice as hard and from another seed, ended over 0.05 eV a cell above or below the first in 3 of 78 plain overlayers, and in 33 of 76 rebuilt layers. Those 33 differed by a median 3% of the mean reaction energy (0.04 eV), and four by over 10%. On the same structures and one k-point, VASP differed from our DFT code by a mean 0.7% in both 173 reaction energies (0.01 eV) and 100 removal energies (0.03 eV). Lower structures can still have been missed. A rebuilt layer's shift of levels depends on the structure that its search ended in, which all the methods share. In 76 such layers a second search moved it by a mean 22% (0.24 eV) in r²SCAN+rVV10, and by up to 2 eV, with a change of sign. It moved 78 plain overlayers' shifts by a mean 4%, and seven of those by 0.05 to 0.5 eV.", "lowest_structure_in_r²SCAN+rVV10": "Back bonds broken in the cell: 3. Added atoms that lie beneath a neighbour: 0.", "reaction_energies_eV (negative is downhill)": [{"reaction": "1/2 S₂(g) → S(surface)", "mean_from_the_starting_surface": {"r²SCAN+rVV10": -2.39, "RPBE": -1.95, "rev-vdW-DF2": -2.3, "HSE06": -2.33}, "methods_on_its_sign": "they agree", "mean_from_1_to_3_in_the_cell": {"r²SCAN+rVV10": -2.38, "RPBE": -1.95, "rev-vdW-DF2": -2.29, "HSE06": -2.33}}, {"reaction": "S(g) → S(surface)", "mean_from_the_starting_surface": {"r²SCAN+rVV10": -4.81, "RPBE": -4.3, "rev-vdW-DF2": -4.76, "HSE06": -4.66}, "methods_on_its_sign": "they agree"}, {"reaction": "H₂S(g) → S(surface) + H₂(g)", "mean_from_the_starting_surface": {"r²SCAN+rVV10": -1.57, "RPBE": -1.19, "rev-vdW-DF2": -1.53, "HSE06": -1.39}, "methods_on_its_sign": "they agree"}], "taking_off_an_atom": {"about": "The energy to take one atom of the surface into the gas, alone or with ligands from within 5 Å. PET-MAD-S ranked up to 12 unlike atoms that have enough within that reach, mostly with only their own and the nearest others, and DFT relaxed what the easiest of those left behind. That had no further search, so each value is an upper bound on its reaction's energy in this cell. A lone atom was taken from a modified site. Bonds and moves are net changes, since a like atom can drop into the hole. Only these products were tried.", "from_this_surface": [{"leaves_as": "Si(g)", "its_unpaired_electrons_in_r²SCAN+rVV10": 2, "energy_eV": {"r²SCAN+rVV10": 5.91, "RPBE": 5.65, "rev-vdW-DF2": 6.15, "HSE06": 5.9}, "methods_on_the_sign": "they agree", "bonds_cut": {"Si–Si": 3, "Si–S": 1}, "atoms_tried": 2, "largest_move_of_the_rest_Å": 0.91}, {"leaves_as": "SiS(g)", "its_unpaired_electrons_in_r²SCAN+rVV10": 0, "energy_eV": {"r²SCAN+rVV10": 3.84, "RPBE": 3.09, "rev-vdW-DF2": 3.63, "HSE06": 3.67}, "methods_on_the_sign": "they agree", "bonds_cut": {"Si–Si": 3, "Si–S": 1}, "its_ligands": "It had 1 of its 1 ligand already.", "atoms_tried": 7, "largest_move_of_the_rest_Å": 0.42}], "from_the_starting_surface": [{"leaves_as": "Si(g)", "its_unpaired_electrons_in_r²SCAN+rVV10": 2, "energy_eV": {"r²SCAN+rVV10": 5.23, "RPBE": 4.85, "rev-vdW-DF2": 5.2, "HSE06": 5.11}, "methods_on_the_sign": "they agree", "bonds_cut": {"Si–Si": 4}, "atoms_tried": 5, "largest_move_of_the_rest_Å": 0.53}]}, "the_modified_layer": {"about": "All in r²SCAN+rVV10, as means over each group. For the surface's own atoms, two numbers are the values before and after the modification. Bonds are judged by distance. A back bond joins two of the starting surface's atoms, other than H and terminal groups, and counts as broken once it's 25% longer or another atom has gone into it. ICOHP (more negative for a stronger covalent bond, and not a bond energy) and the bond order ICOBI come from our DFT code's own, still provisional projection, and compare only between bonds of the same elements. Bader's charges are left out where their basins are in doubt. Löwdin's depend on the projection, and show only trends.", "added_atoms": [{"atoms": "3 S, bonded to 2 Si", "height_over_those_Å": 1.38, "Bader_charge_e": -1.31, "Löwdin_charge_e": -0.25, "S–Si": {"length_Å": 2.178, "ICOHP_eV": -6.28, "ICOBI": 0.93}}], "lowest_and_highest_added_atom_over_the_starting_top_Å": [0.8, 0.8], "mean_distance_to_the_nearest_like_added_atom_Å": {"S": 7.69}, "the_surface's_atoms": [{"atoms": "6 Si, bonded to 1 S of the added atoms", "rise_Å": 0.07, "Bader_charge_e": [0.0, 0.62], "change_of_Löwdin_charge_e": 0.24, "back_bonds_an_atom": {"before": 4.0, "kept": 3.0, "broken": 1.0}, "kept_back_bonds": {"to": "Si", "length_Å": [2.422, 2.401], "ICOHP_eV": [-4.43, -4.64], "ICOBI": [0.796, 0.796]}}], "broken_back_bonds_in_the_cell": 3}, "levels_eV": {"about": "The edges are the highest filled and lowest empty levels on the mesh, from the vacuum over the top face. The whole slab's are often states of its untreated back, so the upper half's take only levels with a third or more of their weight above about the starting slab's middle, and can jump by 1 eV or more as a level crosses that share. They are a thin slab's, which may be surface states, and aren't the bulk's ionisation energy or electron affinity.", "edges": {"r²SCAN+rVV10": {"before": {"whole_slab": [-5.07, -4.35], "upper_half": [-5.07, -4.35]}, "after": {"whole_slab": [-5.16, -4.51], "upper_half": [-5.16, -4.51]}}, "HSE06": {"before": {"whole_slab": [-5.21, -4.15], "upper_half": [-5.21, -4.15]}, "after": {"whole_slab": [-5.32, -4.32], "upper_half": [-5.32, -4.32]}}}, "rise_of_the_vacuum_level_over_the_held_atoms'_potential": {"r²SCAN+rVV10": 0.09, "RPBE": 0.09, "rev-vdW-DF2": 0.11, "HSE06": 0.12}}, "other_structures": {"others_that_r²SCAN+rVV10_relaxed_to_within_0.01_to_0.2_eV_a_cell": 5}, "structure": {"about": "Relaxed in r²SCAN+rVV10, in Cartesian Å, and without its 60 deepest atoms.", "cell": [[13.315, 0.0, 0.0], [-6.657, 11.531, 0.0], [0.0, 0.0, 29.0]], "added": ["S -3.79 7.69 12.53", "S 9.53 0.00 12.53", "S 2.87 3.84 12.53"], "others": ["Si 11.58 0.00 11.86", "Si -1.74 7.69 11.86", "Si 4.92 3.84 11.86", "Si 2.13 0.00 11.02", "Si 2.13 7.69 11.02", "Si 8.79 3.84 11.02", "Si 2.15 3.84 10.46", "Si 8.81 0.00 10.46", "Si 8.81 7.69 10.46", "Si 5.48 1.99 10.45", "Si -1.18 5.84 10.45", "Si -1.18 9.54 10.45", "Si 5.48 9.68 10.45", "Si 12.14 1.85 10.45", "Si 5.48 5.70 10.45", "Si 4.24 0.00 9.96", "Si 4.24 7.69 9.96", "Si 10.90 3.84 9.96", "Si 1.11 1.79 9.85", "Si 1.11 5.90 9.85", "Si 1.11 9.47 9.85", "Si 7.77 2.06 9.85", "Si 7.77 5.63 9.85", "Si -5.55 9.75 9.85", "Si -2.36 7.69 9.45", "Si 4.30 3.84 9.45", "Si 10.95 0.00 9.45"]}, "beyond_DFT": {"method": "The RPA is exact exchange and the random-phase approximation's correlation on PBEsol's orbitals, in our DFT code, as single points without spin on the r²SCAN+rVV10 structures, and rSE adds renormalised single excitations. The slabs have one shifted k-point, or 2×2 where that needed a large correction, and 10 Å or more of vacuum, and the response a cutoff of 200 eV, with our DFT code's own corrections for the mesh and that cutoff. A 2×2 mesh moved three such energies by at most 2%, and six with large corrections by 1 to 22% (about 0.02 eV at most). 400 eV moved three on Si(100) by about 1%. These values haven't been checked against measurements.", "k_mesh": "1×1", "reaction": "H₂S(g) → S(surface) + H₂(g)", "mean_from_the_starting_surface_eV": {"RPA": -1.56, "RPA+rSE": -1.75}}, "run_times": ["r²SCAN+rVV10 relaxation of the starting surface in our DFT code, with other functionals' single points (87 atoms): 509 s on 16 vCPUs (AMD EPYC).", "r²SCAN+rVV10 relaxations of a gas in our DFT code, with other functionals' single points, 6 runs (1 to 3 atoms): 29 to 671 s each on 8 vCPUs (AMD EPYC).", "relaxations with the treatment undone, on the learned potential PET-MAD-S (1.6): 37 s on 16 vCPUs (AMD EPYC 9755).", "r²SCAN+rVV10 relaxations of the surfaces that products leave behind, in our DFT code, with other functionals' single points, 2 runs (86 to 88 atoms): 1,273 to 7,632 s each on 16 vCPUs (AMD EPYC, AMD EPYC 9755).", "HSE06 single points in our DFT code, from r²SCAN+rVV10's states, 2 runs (87 to 90 atoms): 68 to 89 s each on one H100.", "basin hopping on the learned potentials PET-MAD-XS and PET-MAD-S (1.6), 2 runs (90 atoms): 650 to 925 s each on 16 vCPUs (AMD EPYC).", "r²SCAN+rVV10 relaxations of a coverage's candidates in our DFT code, with other functionals' single points (90 atoms): 2,912 s on 16 vCPUs (AMD EPYC).", "the RPA on PBEsol's orbitals, in our DFT code, 4 runs (2 to 90 atoms): 11 to 62 s each on one H100."]}